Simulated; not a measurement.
{"formula": "K2Cu2IrO6", "space_group": "R-3m", "property": "optical response and colour of a metal", "method": {"name": "r²SCAN+U (U = 3 eV on Cu)", "program": "dft", "known_error": "In our tests on 21 metals, its reflectance near 633 nm missed the measured one by 4 percentage points in the median, but by 19 to 28 in copper, TiN and AuAl₂, and in an earlier test by 38 in VN."}, "notes": ["The spectrum is that of independent particles, without local fields or spin–orbit coupling. The free electrons' damping isn't calculated, but taken as 0.1 eV. The transitions between bands are smeared by 0.1 eV, and their lifetimes, which would smooth peaks and dips, are left out.", "A reflectance is a flat surface's at normal incidence, and the colour is that of its mirror reflection in daylight. They and ε are means over polarisations. The film is free-standing and has that mean ε, and the sunlight is AM1.5G. The sphere is far smaller than the wavelength, and a value for a range is a mean over photon energy. The dip is the lowest clear local minimum from 390 to 750 nm, and its place is only rough.", "These are the figures of the magnetic order that is given, and can change much with that order. The plasma energy and colour can be far off if the moments are false.", "The lowest plasmon is taken as the first energy at which ε₁ rises through zero with an ε₂ under 2, or under 5 if that zero is sharp. The strongest peak of energy loss can lie far higher.", "The remaining notes are on the crystal's structure and ground state.", "r²SCAN+U can choose the wrong magnetic order, or give one to a crystal that really has none."], "caution": "The crystal's structure or ground state is in some doubt; see the notes after the results.", "values": {"unscreened_plasma_energy_of_free_electrons_eV": 2.07, "least_unscreened_plasma_energy_over_polarisations_eV": 0.37, "polarisation_of_plasmon_and_onset": "across c", "lowest_plasmon_eV": 3.07, "interband_onset_eV": null, "width_of_clear_window_above_plasmon_eV": 0.65, "reflectance_percent": {"450 nm": 37, "550 nm": 34, "633 nm": 43, "650 nm": 45}, "permittivity_at_633_nm": {"ε1": -1.0, "ε2": 4.2}, "dip_in_reflectance": {"wavelength_nm": 580, "reflectance_percent": 33}, "interband_ε2": {"0.5 eV": 30, "0.75 eV": 45, "1 eV": 14, "1.25 eV": 5.7, "1.5 eV": 3.8, "2 eV": 3.8, "3 eV": 1.1, "5 eV": 2.5}, "plasmonic_quality_−ε1/ε2_at_633_nm": 0.24, "colour_CIELAB": {"L*": 66, "a*": 1, "b*": 0, "C*": 1}, "sunlight_absorbed_by_an_opaque_piece_percent": 53, "daylight_through_a_10_nm_film_percent": 64, "width_of_hyperbolic_range_eV": 0.93, "absorption_of_a_small_sphere_in_water_um2_per_um3": {"400 to 700 nm": 43, "700 to 1350 nm": 12}, "mean_interband_ε2_from_800_to_2500_nm": 23}, "structure": {"cell": {"a": 5.776, "c": 16.256}, "sites": [["K", "6c", 0, 0, 0.2125], ["Cu", "6c", 0, 0, 0.3986], ["Ir", "3a", 0, 0, 0], ["O", "18h", 0.1516, 0.8484, 0.071]], "relaxed_in": "r²SCAN+U (U = 3 eV on Cu)", "starting_structure": "a calculated one from the Alexandria database"}, "ground_state": {"method": "r²SCAN+U", "program": "dft", "energy_above_hull_meV_per_atom": 123, "magnetic_order": "antiferromagnetic"}, "notes_on_the_results": {"notes": ["The free electrons' plasma energy is 2.07 eV (2.5 across c and 0.4 along c). The plasmon is given for light polarised across c, where the crystal conducts best. That polarisation's ε₁ first rises through zero at 0.34 eV, but with an ε₂ of 25 that is too damped to count as a plasmon. The lowest zero that is sharp, or has little loss, is the plasmon at 3.07 eV. By axis, the lowest plasmons are: 3.07 eV (a zero at 0.34 eV is too damped) across c and none under 8 eV (a zero at 2.52 eV is too damped) along c.", "Up to 8 eV, the mean ε₂ of the transitions between bands has local peaks of 77 at 0.6 eV and 3.3 at 5.8 eV. For light polarised across c, the ε₂ of the transitions between bands is already over 1 at 0.3 eV, the lowest energy that is looked at, so no onset is given. But it falls under 1 higher up. Counting only energies below 5 eV, it stays there longest from 2.93 eV, and that stretch ends at 3.72 eV. It stays under 1 from the plasmon up to 3.72 eV, which is a clear window of 0.65 eV.", "At 633 nm, by axis, ε is −2.8 + 3.3i across c and 2.5 + 5.9i along c. Depending on the polarisation, it reflects 50% across c and 27% along c, a contrast of 23 points.", "Between 0.5 and 5 eV, a small sphere of it in water absorbs with its most prominent peak at 2.67 eV, where its cross-section for each volume is 80 μm² per μm³ and ε is −2.4 + 2.0i for the polarisation that absorbs most. The sphere's plasmon needs ε₁ near −3.5 and a small ε₂.", "From 0.80 eV to 1.73 eV the crystal is hyperbolic: ε₁ is negative for one polarisation and positive for another, and in both larger in size than ε₂. The loss matters least at 1.48 eV, where ε is −8.5 + 4.0i across c and 5.9 + 4.0i along c. Its lower end is set by the negative ε₁, and just beyond it ε is −45 + 48i across c. Its upper end is set by the negative ε₁, and just beyond it ε is −3.9 + 4.0i across c.", "The remaining notes are on the crystal's structure and ground state.", "The crystal comes out as a metal with its U, which suits insulators: a U favours moments, and an order of charges or orbitals that would open a gap can be missed.", "Spin–orbit coupling takes the ground state's density of states at the Fermi level from 0.36 to 0.49 per eV per atom."]}, "run_times": {"this_property": ["r²SCAN+U single point with independent-particle optics (11 atoms, 675 k-points, 109 bands, k·p interpolation between the k-points, spin-polarised): 1.8 min on 16 vCPUs (Intel Xeon)."]}}